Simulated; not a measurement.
{"formula": "Co2TiO4", "space_group": "Imma", "property": "quasiparticle band gap", "method": {"name": "G₀W₀ from r²SCAN, without phonons or spin–orbit coupling, but for the values that name the coupling", "program": "VASP 6.6.1", "known_error": "In our tests on 16 magnetic insulators of 3d metals, G₀W₀ from r²SCAN missed the measured gap, mostly an optical one, by 0.35 eV on average and by 1.1 at worst, and was usually too narrow."}, "notes": ["The d orbitals of Co are filled as in the ground state, but neither r²SCAN nor G₀W₀ has a U.", "The least direct gap is taken within one spin.", "VASP gives the quasiparticle levels, in the ground state's magnetic order, and our own scripts extrapolate them in k-points and basis and interpolate them between k-points.", "Coordinates of k are in the reciprocal axes of the conventional cell.", "The remaining notes are on the crystal's structure and ground state.", "r²SCAN+U can choose the wrong magnetic order, or give one to a crystal that really has none."], "caution": "The crystal's structure or ground state is in some doubt; see the notes after the results.", "structure": {"cell": {"a": 5.912, "b": 5.987, "c": 8.576}, "sites": [["Co", "4c", 0.25, 0.25, 0.25], ["Co", "4e", 0, 0.25, 0.6365], ["Ti", "4a", 0, 0, 0], ["O", "8h", 0, 0.012, 0.2269], ["O", "8i", 0.2228, 0.25, 0.9991]], "relaxed_in": "r²SCAN+U (U = 2.3 eV on Co and 1.4 eV on Ti)", "starting_structure": "a calculated one from the Materials Project"}, "values": {"band_gap_eV": 1.46, "gap_type": "indirect", "valence_top_at": "zone-boundary point k = (0, 0, 1)", "conduction_bottom_at": "Γ", "least_direct_gap_eV": 1.76, "least_direct_gap_at": "Γ", "numerical_error_eV": 0.11, "band_gap_with_spin_orbit_eV": 1.47, "band_gap_in_r²SCAN_eV": 0.4, "distance_between_the_two_spins'_valence_tops_eV": 0.05, "distance_between_the_two_spins'_conduction_bottoms_eV": 0.14, "quasiparticle_weight_at_valence_top": 0.63, "quasiparticle_weight_at_conduction_bottom": 0.68}, "ground_state": {"method": "r²SCAN+U", "program": "our DFT code", "energy_above_hull_meV_per_atom": 15, "band_gap_eV": 1.26, "magnetic_order": "ferrimagnetic"}, "notes_on_the_results": {"notes": ["Both edges belong to the spin of the negative moments.", "The valence top of the spin of the negative moments lies 0.05 eV above the other spin's, and the conduction bottom of the spin of the negative moments lies 0.14 eV below the other spin's. So either spin may have the valence top, whichever is named here. The two bottoms lie 0.14 eV apart in r²SCAN+U and 0.20 eV apart in r²SCAN.", "By their charge within the atoms' spheres, the states at the top are 76% Co d and 17% O p, and those at the bottom 45% Co d and 33% Ti d. Those at the other spin's bottom are 53% Ti d and 26% Co d. In these runs r²SCAN's own gap is 0.40 eV, and these two states lie 0.50 eV apart in it. The electrons' permittivity ε∞, in the RPA on r²SCAN's orbitals, is 6.5 on the finest mesh. The quasiparticles' weights Z are 0.63 at the top and 0.68 at the bottom.", "Convergence: meshes of 8 and 16 k-points, with the screening and the empty bands cut off at 100 eV, put the two edge states 1.64 eV apart. Extrapolating the mesh changes that by +0.01 eV, and extrapolating the basis by −0.20 eV. These steps are numerical, and only their sum is G₀W₀'s gap. The basis's effect was found on a coarse mesh, with cutoffs of up to 360 eV, and carried to these states by a fit on their orbitals. The gap's numerical error is about ±0.11 eV, mostly from the basis. The error of the conduction bottoms' distance is about ±0.08 eV.", "With spin–orbit coupling and the spins along c, the gap is 1.47 eV and the two spins' conduction bottoms lie 0.14 eV apart. The shifts are those of like states in self-consistent r²SCAN+U, at the edges' k-points and others near them in energy. That run has a U of 4 eV, starts from the collinear filling of the d orbitals, and tries no other.", "The remaining notes are on the crystal's structure and ground state.", "The crystal lies 15 meV per atom above another structure of this formula, one built by analogy with a form of Mn₂TiO₄, in space group P4_322.", "In rougher runs, whose k-points may differ, another magnetic order lies only 0.8 meV per Co above the one that is given, and has a gap in r²SCAN+U that is about 0.4 eV wider."]}, "run_times": {"this_property": ["Our DFT code, r²SCAN+U single point with band energies (14 atoms, 320 k-points, bands at 3 k-points, spin-polarised): 13 s on 16 vCPUs (Intel Xeon)."]}}